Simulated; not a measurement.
{"subject": "A step of wet etching: the Si–Si bond of Si(OH)₂–Si on an edge of a ten-atom cage cut from silicon and capped with H, as on a (100) face, attacked in water by H₂O₂ with HF, as an oxidant, with 3 further water molecules", "context": "The cluster is a free molecule that stands for one site of silicon, with no lattice to hold it. The etchant is met in mixtures of HF and H₂O₂. Clusters and etchants are crossed systematically, so this needn't be a workable etch, and one step's rate isn't a film's etch rate.", "cluster_smiles": "O[Si:1]1(O)[SiH]2[SiH2][SiH]3[SiH2][SiH]([SiH2]2)[SiH2][SiH:2]1[SiH2]3", "etchant_smiles": "[OH:3][OH:4].F", "numbered_atoms": "1 is the centre, 2 leaves it, and 3 or an atom like it attacks, and parts from 4. Protons on N, O, S and halogens are free to move, so the names are of the starting forms.", "total_charge": 0, "method": {"search": "A learned potential (OrbMol-v2), with a correction for the solvent that we fitted to DFT, searched at random for the complexes, intermediates and saddles, with protons passing directly or by way of the other molecules. It kept only paths on which the named etchant breaks the named bond, though a water may bind the centre too, and which leave the cluster's other bonds whole. So an attack by another of the molecules, on another bond or on a capping group may be faster. Most of that search ran on a quicker network that we taught to copy the potential, which then refined the lowest. All structures are closed shells, so no path by way of radicals, or of the solid's own electrons and holes, was searched.", "structures_and_vibrations": "B3LYP-D4 in PySCF, in a C-PCM continuum of water with SMD's radii (but at least 2 Å for metals), then converged the lowest candidates, followed each saddle downhill to both its ends by relaxations in short steps, and gave the vibrations, by differences of its forces. Its basis is def2-SVP on H to F, and def2-TZVP on heavier atoms without the main groups' f functions, with diffuse functions on N, chalcogens and halogens. Every structure, vibration and energy here is from DFT or beyond. ", "energies": "Final energies are single points by PySCF, in the def2-TZVPD basis with density fitting, in SMD's continuum of water at 25 °C, with SMD18's radii for Br and I and at least 2 Å for each metal. Elements past Kr have def2's scalar-relativistic core potentials, and there is no other relativity, no spin–orbit coupling and no counterpoise correction. The second continuum is C-PCM, with 1.2 times the van der Waals radii (1.32 Å for H, and at least 2.4 Å for metals) and no surface tensions. The values in a vacuum are on the same structures. There most ions with two or more negative charges don't bind their last electrons, which only the basis holds in. CCSD(T) is a composite estimate of its basis limit in a vacuum, with ωB97M-V's solvation energy added: Hartree–Fock in quadruple zeta, MP2's correlation extrapolated from triple and quadruple zeta (both by PySCF), and Psi4's DLPNO-CCSD(T) less its local MP2 in triple zeta, with its normal cut-offs, but for a tight one on pairs and looser ones on triples. The bases are jun-cc-pV(n+d)Z for H, B to F and Al to Cl, cc-pwCVnZ for the d block, and aug-cc-pwCVnZ less its highest diffuse shell for the heavier p block, with core potentials from Cu on. The d block's outer cores and the heavier p block's d shells are correlated, and other cores are frozen. On 14 small reactions of ours, the local approximation was 0.014 eV (0.6% of their mean size) from canonical CCSD(T) on average, and at most 0.04 eV (3%), and bound every complex a little too weakly.", "charges_and_bond_orders": "Charges, Wiberg's bond orders (both in intrinsic atomic orbitals) and frontier levels are ωB97M-V's in SMD. Atoms are numbered by their lines in that point's own structure, and angles are in degrees.", "free_energies": "A free energy adds to each method's energy the zero-point and thermal terms of a rigid rotor and harmonic oscillator, with Grimme's free-rotor entropy for soft modes, at 1 mol/L. Each state is the lowest arrangement that was found for it, with no symmetry number or entropy of conformers, so values are for one bond. Changes of conformer and of hydrogen bonds, the moves of protons away from an intermediate's centre or within the reactants' and products' complexes, and a metal's uptake of water are all taken to be fast.", "barriers_and_rates": "The barrier is the largest rise in free energy along the path, from the separate reactants, their complex, or any intermediate that is reached before that rise's top. B3LYP-D4, with estimated thermal terms, judges which minima off the path are so reached. But where such a minimum seemed deep enough to raise the barrier, and its way in lay within about 30 kJ/mol of that top, ωB97M-V at 25 °C settles it for all methods. Every method's barrier is along the path that is lowest by ωB97M-V, which needn't be its own lowest. Rates are Eyring's, with no tunnelling or recrossing. The continuum is that of pure water at 25 °C at every temperature, which is a rough stand-in for a hot or concentrated bath, and its own entropy is counted in the energy. Bringing molecules together costs a gas's entropy here, so a barrier from the separate reactants probably grows too fast with temperature, by roughly 15 kJ/mol in 100 K, and these rates give no reliable activation energy."}, "known_errors": "These calculations missed their check against measurements, in every method. On 31 measured rates of molecules in water, ωB97M-V's barriers are 13 kJ/mol (17%) off on average, which is over a hundredfold in rate. It orders 49 of 53 clearly different pairs of molecules' rates rightly, but its differences are about as far off as the measured ones are large. Against 19 etch rates of Si, Ge and their compounds, each taken as one site's barrier, it's 27 kJ/mol (30%) off, and orders only 16 of 21 clear pairs rightly, so it doesn't predict selectivities. Its 22 activation energies are 30 kJ/mol (51%) too low on average. No molecule tested an oxidation, fluoride's attack on Si, or any bond of Si or Ge but Si–O, and nothing tested HfO₂, ZrO₂, a low-k film or any III–V compound but AlN. For Si–Si and Si–H bonds, ωB97M-V's barriers are 4 kJ/mol (5%) off on average against five etch rates of silicon, in baths with no oxidant. In our oxidations by peroxides, ωB97M-V is on average 14 kJ/mol (about 12% of the barrier) above CCSD(T) at 100 highest saddles whose O–O is over 1.7 Å, by up to 49, but on average level with it at 292 shorter ones. So a barrier with a long O–O is probably too high, and its choice between two mechanisms with unlike O–O lengths is unreliable. The products' complex is the lowest oxidised form that was found, which may lie further steps beyond the last saddle. In our own tests, three new searches in place of the one, with an earlier and less thorough way of following them up, moved 102 barriers by 4 kJ/mol (6%) on average, 13 of them by over 10, and by at most 26. Converging and vibrating the structures again in a triple-zeta basis on every atom moved 21 smaller cases' barriers by 1.2 kJ/mol (1.4%) on average, and by at most 4. The forces leave out the grid's response. Adding it, on a finer grid, moved 34 structures' free energies by 0.3 kJ/mol on average (0.4% of a typical barrier), and by at most 3.", "separate_reactants": {"about": "The zero of every level is the cluster alone at 1 mol/L, and the etchant together with its waters at 1 mol/L, each in the continuum. That leaves out the coming together of HF and H₂O₂ from a dilute bath, whose free energy is +10 kJ/mol by ωB97M-V at 1 mol/L, from three waters round each.", "cluster": {"centre": "Si2", "centre's_charge": 1.12, "centre's_neighbours": [{"atoms": "Si2–Si11", "group": "SiH(Si)(Si), which leaves", "length_ang": 2.355, "bond_order": 0.9, "charge": -0.06}, {"atoms": "Si2–O1", "group": "OH", "length_ang": 1.664, "bond_order": 0.76, "charge": -0.9, "hydrogen_bonds_accepted": 0, "angle_from_the_leaving_atom": 111}, {"atoms": "Si2–O3", "group": "OH", "length_ang": 1.664, "bond_order": 0.76, "charge": -0.9, "hydrogen_bonds_accepted": 0, "angle_from_the_leaving_atom": 110}, {"atoms": "Si2–Si4", "group": "SiH(Si)(Si)", "length_ang": 2.343, "bond_order": 0.94, "charge": -0.01, "angle_from_the_leaving_atom": 112}], "highest_filled_eV": -8.979, "lowest_empty_eV": 0.361}, "etchant_with_its_waters": {"molecules": "H₂O₂ + HF + 3 H₂O", "highest_filled_eV": -10.851}}, "mechanism": "oxidation in several steps", "lowest_path_found": [{"point": "the reactants' complex", "molecules": "Si₁₀H₁₆O₂ + H₂O₂ + HF + 3 H₂O", "free_energy_at_25_C_kJ_per_mol": {"ωB97M-V": 11.7, "PBE0-D3(BJ)": 3.7, "r²SCAN-D4": 3.6, "LC-ωPBE-D3(BJ)": 8.7, "ωB97M-V in C-PCM": 12.2}, "energy_without_thermal_terms_by_ωB97M-V_kJ_per_mol": -47.1, "centre": "Si2", "centre's_charge": 1.08, "centre's_neighbours": [{"atoms": "Si2–Si11", "group": "SiH(Si)(Si), which leaves", "length_ang": 2.347, "bond_order": 0.93, "charge": -0.02}, {"atoms": "Si2–O1", "group": "OH", "length_ang": 1.664, "bond_order": 0.75, "charge": -0.87, "hydrogen_bonds_accepted": 1, "angle_from_the_leaving_atom": 111}, {"atoms": "Si2–O3", "group": "OH", "length_ang": 1.664, "bond_order": 0.75, "charge": -0.88, "hydrogen_bonds_accepted": 1, "angle_from_the_leaving_atom": 106}, {"atoms": "Si2–Si4", "group": "SiH(Si)(Si)", "length_ang": 2.348, "bond_order": 0.92, "charge": -0.03, "angle_from_the_leaving_atom": 113}]}, {"point": "saddle 1", "what": "Between the two ends of its descents, Si2–O14 forms and H38 moves from O14 to O16.", "unstable_mode_per_cm": "571i", "that_mode_mostly_changes": ["O14–H38", "O16–H38"], "free_energy_at_25_C_kJ_per_mol": {"ωB97M-V": 62.0, "PBE0-D3(BJ)": 64.8, "r²SCAN-D4": 57.7, "LC-ωPBE-D3(BJ)": 61.0, "ωB97M-V in C-PCM": 63.8}, "energy_without_thermal_terms_by_ωB97M-V_kJ_per_mol": 4.5, "note": "By ωB97M-V, with the thermal terms, it lies under a neighbouring minimum, and so is no barrier from that side.", "centre": "Si2", "centre's_charge": 1.08, "centre's_neighbours": [{"atoms": "Si2–Si11", "group": "SiH(Si)(Si), which leaves", "length_ang": 2.366, "bond_order": 0.89, "charge": -0.03}, {"atoms": "Si2–O1", "group": "OH", "length_ang": 1.787, "bond_order": 0.55, "charge": -0.83, "hydrogen_bonds_accepted": 1, "angle_from_the_leaving_atom": 96}, {"atoms": "Si2–O3", "group": "OH", "length_ang": 1.705, "bond_order": 0.69, "charge": -0.85, "hydrogen_bonds_accepted": 1, "angle_from_the_leaving_atom": 125}, {"atoms": "Si2–Si4", "group": "SiH(Si)(Si)", "length_ang": 2.355, "bond_order": 0.91, "charge": -0.01, "angle_from_the_leaving_atom": 112}, {"atoms": "Si2–O14", "group": "O(O)", "length_ang": 2.007, "bond_order": 0.35, "charge": -0.44, "hydrogen_bonds_accepted": 1, "angle_from_the_leaving_atom": 85}], "other_changing_bonds": [{"atoms": "O14–H38", "length_ang": 1.219, "bond_order": 0.41}, {"atoms": "O16–H38", "length_ang": 1.201, "bond_order": 0.43}]}, {"point": "intermediate 1", "what": "an adduct", "molecules": "Si₁₀H₁₇O₄⁻ + HF + H₃O⁺ + 2 H₂O", "free_energy_at_25_C_kJ_per_mol": {"ωB97M-V": 67.8, "PBE0-D3(BJ)": 65.2, "r²SCAN-D4": 53.6, "LC-ωPBE-D3(BJ)": 68.7, "ωB97M-V in C-PCM": 73.1}, "energy_without_thermal_terms_by_ωB97M-V_kJ_per_mol": -1.2, "centre": "Si2", "centre's_charge": 1.13, "centre's_neighbours": [{"atoms": "Si2–Si11", "group": "SiH(Si)(Si), which leaves", "length_ang": 2.384, "bond_order": 0.85, "charge": -0.04}, {"atoms": "Si2–O1", "group": "OH", "length_ang": 1.77, "bond_order": 0.56, "charge": -0.88, "hydrogen_bonds_accepted": 1, "angle_from_the_leaving_atom": 89}, {"atoms": "Si2–O3", "group": "OH", "length_ang": 1.729, "bond_order": 0.64, "charge": -0.83, "hydrogen_bonds_accepted": 1, "angle_from_the_leaving_atom": 131}, {"atoms": "Si2–Si4", "group": "SiH(Si)(Si)", "length_ang": 2.357, "bond_order": 0.89, "charge": -0.03, "angle_from_the_leaving_atom": 112}, {"atoms": "Si2–O14", "group": "O(O)", "length_ang": 1.886, "bond_order": 0.46, "charge": -0.52, "hydrogen_bonds_accepted": 1, "angle_from_the_leaving_atom": 82}]}, {"point": "saddle 2", "what": "Between the two ends of its descents, Si11–O14 forms, Si2–Si11 breaks, O13–O14 breaks, H20 moves from O3 to O13 and H36 moves from F15 to O3.", "unstable_mode_per_cm": "337i", "that_mode_mostly_changes": ["O13–O14", "Si11–O14"], "free_energy_at_25_C_kJ_per_mol": {"ωB97M-V": 85.6, "PBE0-D3(BJ)": 71.7, "r²SCAN-D4": 43.7, "LC-ωPBE-D3(BJ)": 102.5, "ωB97M-V in C-PCM": 90.5}, "energy_without_thermal_terms_by_ωB97M-V_kJ_per_mol": 24.4, "centre": "Si2", "centre's_charge": 1.25, "centre's_neighbours": [{"atoms": "Si2–Si11", "group": "SiH(Si)(Si), which leaves", "length_ang": 2.503, "bond_order": 0.66, "charge": -0.04}, {"atoms": "Si2–O1", "group": "OH", "length_ang": 1.722, "bond_order": 0.62, "charge": -0.83, "hydrogen_bonds_accepted": 1, "angle_from_the_leaving_atom": 93}, {"atoms": "Si2–O3", "group": "OH", "length_ang": 1.767, "bond_order": 0.54, "charge": -0.81, "hydrogen_bonds_accepted": 2, "angle_from_the_leaving_atom": 155}, {"atoms": "Si2–Si4", "group": "SiH(Si)(Si)", "length_ang": 2.356, "bond_order": 0.87, "charge": -0.07, "angle_from_the_leaving_atom": 102}, {"atoms": "Si2–O14", "group": "O(O)", "length_ang": 1.725, "bond_order": 0.66, "charge": -0.56, "hydrogen_bonds_accepted": 0, "angle_from_the_leaving_atom": 70}], "other_changing_bonds": [{"atoms": "O3–H36", "length_ang": 1.377, "bond_order": 0.28}, {"atoms": "Si11–O14", "length_ang": 2.521, "bond_order": 0.13}, {"atoms": "O13–O14", "length_ang": 1.598, "bond_order": 0.83}, {"atoms": "F15–H36", "length_ang": 1.029, "bond_order": 0.53}]}, {"point": "the products' complex", "molecules": "Si₁₀H₁₆O₃ + HF + 4 H₂O", "free_energy_at_25_C_kJ_per_mol": {"ωB97M-V": -510.0, "PBE0-D3(BJ)": -490.0, "r²SCAN-D4": -504.9, "LC-ωPBE-D3(BJ)": -503.0, "ωB97M-V in C-PCM": -509.5}, "energy_without_thermal_terms_by_ωB97M-V_kJ_per_mol": -569.8, "centre": "Si2", "centre's_charge": 1.54, "centre's_neighbours": [{"atoms": "Si2–Si11", "group": "SiH(O)(Si)(Si), which leaves", "length_ang": 3.208, "bond_order": 0, "charge": 0.69}, {"atoms": "Si2–O1", "group": "OH", "length_ang": 1.64, "bond_order": 0.79, "charge": -0.92, "hydrogen_bonds_accepted": 0}, {"atoms": "Si2–O3", "group": "OH", "length_ang": 1.648, "bond_order": 0.75, "charge": -0.9, "hydrogen_bonds_accepted": 1}, {"atoms": "Si2–Si4", "group": "SiH(Si)(Si)", "length_ang": 2.332, "bond_order": 0.9, "charge": -0.05}, {"atoms": "Si2–O14", "group": "O(Si)", "length_ang": 1.636, "bond_order": 0.71, "charge": -1.01, "hydrogen_bonds_accepted": 0}]}], "barrier": {"at_25_C_kJ_per_mol": {"ωB97M-V": 85.6, "PBE0-D3(BJ)": 71.7, "r²SCAN-D4": 57.7, "LC-ωPBE-D3(BJ)": 102.5, "ωB97M-V in C-PCM": 90.5}, "range_over_the_methods_kJ_per_mol": 44.8, "that_range_as_percent_of_ωB97M-V's_barrier": 52, "by_ωB97M-V_it_runs": "from the separate reactants to saddle 2", "its_parts_by_ωB97M-V_kJ_per_mol": {"energy_in_a_vacuum": 0.8, "the_continuum": 23.6, "zero_point_energy": 3.6, "thermal_enthalpy": -2.1, "minus_T_times_entropy": 59.6}, "the_same_rise_by_the_structures'_B3LYP-D4_kJ_per_mol": 77.0}, "rates": [{"celsius": 25, "barrier_by_ωB97M-V_kJ_per_mol": 85.6, "log10_of_the_rate_per_second_with_1_mol_per_L_of_etchant_with_its_parts_together": {"ωB97M-V": -2.2, "PBE0-D3(BJ)": 0.2, "r²SCAN-D4": 2.7, "LC-ωPBE-D3(BJ)": -5.2, "ωB97M-V in C-PCM": -3.1}}, {"celsius": 80, "barrier_by_ωB97M-V_kJ_per_mol": 97.2, "log10_of_the_rate_per_second_with_1_mol_per_L_of_etchant_with_its_parts_together": {"ωB97M-V": -1.5, "PBE0-D3(BJ)": 0.5, "r²SCAN-D4": 2.7, "LC-ωPBE-D3(BJ)": -4.0, "ωB97M-V in C-PCM": -2.2}}], "net_reaction": {"about": "That bond's reaction with the neutral reagent, between separate molecules in the continuum with no explicit water, each at 1 mol/L but for water, which is pure. The path's own products may differ from these, as by taking up water. Against eight measured equilibria, ωB97M-V's net reactions are 28 kJ/mol (109%) too favourable for the four in which HF replaces a borate's OH, and 6 (47%) off on average for the rest.", "smiles": "OO + O[Si]1(O)[SiH]2[SiH2][SiH]3[SiH2][SiH]([SiH2]2)[SiH2][SiH]1[SiH2]3 >> O + O[Si]1(O)O[SiH]2[SiH2][SiH]3[SiH2][SiH]([SiH2]2)[SiH2][SiH]1[SiH2]3", "free_energy_at_25_C_kJ_per_mol": {"ωB97M-V": -515.2, "PBE0-D3(BJ)": -491.2, "r²SCAN-D4": -507.7, "LC-ωPBE-D3(BJ)": -504.3, "CCSD(T)": -522.5, "ωB97M-V in C-PCM": -516.9}, "energy_without_thermal_terms_by_ωB97M-V_kJ_per_mol": -531.0}, "other_saddles_or_held_points": {"about": "These are the structures' own B3LYP-D4 energies, with no thermal terms, above the reactants' complex. None is on the paths above.", "list": [{"between": ["the reactants' complex", "an adduct"], "is_a_saddle": true, "energy_kJ_per_mol": 67.6, "changing_bonds_ang": ["O–H 1.36", "Si–O 1.96", "O–H 1.28", "F–H 1.04", "O–H 1.15", "O–H 1.04", "O–H 1.52"]}, {"between": ["the products' complex", "an adduct"], "is_a_saddle": true, "energy_kJ_per_mol": 79.9, "changing_bonds_ang": ["Si–Si 2.48", "Si–O 2.39", "O–O 1.70"]}]}, "starts_in_the_search": 8101, "series": ["A bond on an edge of a ten-atom cage cut from silicon and capped with H, as on a (100) face, in which what changes is the centre's groups", "Si–Si bonds of a centre with OH in cages cut from silicon, in which what changes is the site", "M(OH)₂–M′ in a ten-atom cage, as on a (100) face, in which what changes is the elements", "Si(OH)₂–Si on an edge of a ten-atom cage cut from silicon and capped with H, as on a (100) face with each etchant"], "structures_ang": {"the separate cluster": ["O 3.555 0.359 -0.351", "Si 2.045 0.842 -0.855", "O 2.138 2.064 -1.981", "Si 0.986 1.760 1.022", "Si -1.147 2.486 0.368", "Si -2.376 0.683 -0.498", "Si -2.572 -0.973 1.155", "Si -0.442 -1.725 1.794", "Si 0.789 0.082 2.650", "Si 0.649 -2.627 -0.079", "Si 0.848 -0.983 -1.741", "Si -1.282 -0.225 -2.367", "H 4.084 -0.214 -0.927", "H 2.368 1.843 -2.897", "H 1.786 2.905 1.550", "H -1.023 3.558 -0.659", "H -1.868 3.056 1.539", "H -3.735 1.155 -0.897", "H -3.371 -2.116 0.630", "H -3.288 -0.421 2.339", "H -0.577 -2.775 2.846", "H 0.098 0.624 3.853", "H 2.142 -0.377 3.068", "H -0.129 -3.788 -0.594", "H 2.000 -3.118 0.308", "H 1.570 -1.532 -2.928", "H -2.090 -1.351 -2.914", "H -1.156 0.807 -3.433"], "the reactants' complex": ["O -0.740 0.205 -1.941", "Si 0.076 -0.067 -0.515", "O 1.607 -0.657 -0.794", "Si 0.203 2.021 0.550", "Si -1.976 2.744 1.030", "Si -3.056 1.151 2.376", "Si -1.842 0.886 4.369", "Si 0.333 0.141 3.893", "Si 1.411 1.728 2.539", "Si 0.209 -1.926 2.785", "Si -1.007 -1.686 0.793", "Si -3.172 -0.913 1.261", "O 1.593 0.644 -4.248", "O 0.532 1.561 -3.923", "F -1.479 -1.815 -3.440", "O 0.728 -1.942 -4.247", "O 3.231 1.064 -2.120", "O 2.060 -2.974 -2.186", "H -1.103 -0.569 -2.447", "H 2.257 -0.046 -1.225", "H 0.897 2.998 -0.339", "H -2.734 2.934 -0.239", "H -1.943 4.051 1.743", "H -4.436 1.620 2.692", "H -2.530 -0.099 5.250", "H -1.782 2.185 5.095", "H 1.093 -0.026 5.167", "H 2.793 1.272 2.224", "H 1.513 3.017 3.278", "H -0.453 -2.922 3.674", "H 1.579 -2.425 2.480", "H -1.061 -2.983 0.056", "H -3.937 -0.762 -0.007", "H -3.893 -1.897 2.116", "H 0.032 1.084 -3.206", "H 2.260 0.810 -3.530", "H 1.056 -1.004 -4.267", "H -0.447 -1.897 -3.846", "H 1.251 -2.391 -3.519", "H 3.203 1.970 -1.770", "H 4.174 0.847 -2.205", "H 1.597 -3.720 -1.775", "H 1.906 -2.207 -1.583"], "saddle 1": ["O 0.084 -2.658 0.504", "Si -0.417 -1.232 -0.449", "O -1.705 -2.050 -1.208", "Si 1.673 -1.032 -1.515", "Si 2.121 1.196 -2.096", "Si 1.967 2.573 -0.200", "Si 3.560 1.872 1.375", "Si 3.127 -0.354 1.981", "Si 3.317 -1.663 0.039", "Si 0.990 -0.435 2.953", "Si -0.634 0.236 1.395", "Si -0.152 2.456 0.800", "O -1.205 -0.037 -2.942", "O -1.099 0.309 -1.540", "F 0.813 -4.743 -0.549", "O -3.345 1.138 -1.215", "O -4.352 -1.298 -1.156", "O -3.991 2.336 1.084", "H -0.507 -2.923 1.227", "H -1.674 -3.013 -1.099", "H 1.782 -1.905 -2.722", "H 3.515 1.301 -2.618", "H 1.215 1.692 -3.167", "H 2.250 3.988 -0.589", "H 3.504 2.754 2.576", "H 4.931 1.983 0.799", "H 4.141 -0.794 2.986", "H 4.681 -1.431 -0.520", "H 3.226 -3.108 0.382", "H 0.983 0.483 4.128", "H 0.698 -1.804 3.461", "H -1.988 0.157 2.020", "H -0.138 3.303 2.028", "H -1.179 3.023 -0.113", "H -1.645 -0.912 -2.891", "H -3.434 -1.660 -1.198", "H -3.627 3.233 1.164", "H -2.207 0.766 -1.317", "H -3.525 1.597 -0.345", "H -3.870 0.282 -1.204", "H -4.781 -1.589 -1.976", "H -3.625 1.856 1.844", "H 0.524 -3.888 -0.116"], "intermediate 1": ["O -1.228 0.908 -1.733", "Si -0.581 -0.542 -0.950", "O -1.798 -1.493 -1.727", "Si 1.552 -0.553 -1.953", "Si 2.126 1.678 -2.393", "Si 2.081 2.927 -0.403", "Si 3.693 2.015 1.042", "Si 3.130 -0.208 1.553", "Si 3.115 -1.440 -0.445", "Si 1.032 -0.204 2.609", "Si -0.585 0.625 1.129", "Si 0.005 2.853 0.696", "O -0.093 -3.286 -0.543", "O -0.210 -2.011 0.173", "F -4.132 -1.890 1.390", "O -3.705 1.619 -0.988", "O -4.158 -0.881 -0.944", "O -2.010 -2.779 1.887", "H -1.344 0.828 -2.693", "H -1.654 -2.450 -1.628", "H 1.611 -1.325 -3.232", "H 3.500 1.785 -2.964", "H 1.193 2.272 -3.392", "H 2.444 4.346 -0.696", "H 3.770 2.817 2.296", "H 5.038 2.062 0.399", "H 4.160 -0.773 2.475", "H 4.493 -1.436 -1.017", "H 2.786 -2.866 -0.145", "H 1.142 0.669 3.815", "H 0.697 -1.571 3.097", "H -1.923 0.597 1.794", "H 0.154 3.616 1.971", "H -1.033 3.556 -0.108", "H 0.856 -3.489 -0.445", "H -4.197 -1.249 -0.003", "H -1.725 -2.510 2.776", "H -2.746 1.485 -1.237", "H -3.695 2.059 -0.124", "H -4.090 0.152 -0.891", "H -3.244 -1.178 -1.318", "H -3.126 -2.291 1.631", "H -1.301 -2.445 1.241"], "saddle 2": ["O 1.599 -1.093 -0.186", "Si -0.092 -0.891 0.069", "O -0.356 -2.270 -1.004", "Si -0.973 0.852 -1.250", "Si -2.995 1.564 -0.293", "Si -2.652 2.632 1.767", "Si -1.178 4.436 1.473", "Si 0.876 3.658 0.645", "Si 0.492 2.674 -1.448", "Si 1.769 2.009 2.054", "Si 0.245 0.225 2.284", "Si -1.660 1.143 3.283", "O -2.373 -2.469 0.611", "O -1.269 -1.468 1.190", "F 0.127 -2.309 -3.361", "O 1.029 -4.685 -0.621", "O 2.949 -3.059 -1.120", "O 2.785 -2.723 -3.649", "H 2.453 -2.237 -0.760", "H -1.271 -2.590 -0.841", "H -1.278 0.379 -2.635", "H -3.886 0.383 -0.095", "H -3.704 2.497 -1.216", "H -3.955 3.137 2.293", "H -1.753 5.430 0.523", "H -0.975 5.131 2.776", "H 1.826 4.801 0.503", "H 1.785 2.217 -2.032", "H -0.080 3.687 -2.380", "H 3.032 1.511 1.426", "H 2.144 2.603 3.370", "H 0.877 -0.718 3.261", "H -1.332 1.897 4.529", "H -2.635 0.081 3.659", "H -3.118 -1.844 0.534", "H -0.078 -2.280 -2.353", "H 1.811 -2.590 -3.698", "H 0.409 -3.919 -0.640", "H 0.997 -5.026 0.286", "H 2.301 -3.823 -0.909", "H 2.955 -2.960 -2.145", "H 2.966 -3.522 -4.168", "H 2.187 -0.470 0.267"], "the products' complex": ["O 1.481 -0.012 2.442", "Si 1.427 -0.351 0.839", "O 2.228 -1.749 0.490", "Si 2.383 1.354 -0.433", "Si 1.620 3.428 0.352", "Si -0.672 3.726 -0.052", "Si -1.003 3.632 -2.375", "Si -0.447 1.495 -3.174", "Si 1.801 1.008 -2.684", "Si -1.945 -0.047 -2.230", "Si -1.679 -0.043 0.100", "Si -2.003 2.104 1.006", "O -1.251 -3.694 -0.026", "O -0.136 -0.553 0.399", "F 1.970 -3.661 2.275", "O -0.370 -3.495 2.469", "O 0.914 -3.093 -1.591", "O -0.687 -1.077 3.731", "H 0.730 -0.346 2.993", "H 2.208 -2.482 1.160", "H 3.868 1.299 -0.306", "H 2.356 4.522 -0.342", "H 1.909 3.540 1.809", "H -1.067 5.074 0.451", "H -2.425 3.931 -2.705", "H -0.154 4.662 -3.036", "H -0.598 1.472 -4.659", "H 2.096 -0.405 -3.054", "H 2.650 1.883 -3.541", "H -1.695 -1.412 -2.771", "H -3.335 0.351 -2.589", "H -2.618 -0.989 0.760", "H -1.719 2.082 2.469", "H -3.434 2.477 0.821", "H -1.493 -4.613 -0.218", "H -0.499 -3.489 -0.639", "H 0.870 -3.593 2.382", "H -0.745 -3.525 1.538", "H -0.586 -2.615 2.865", "H 0.710 -2.440 -2.279", "H 1.457 -2.603 -0.933", "H -1.491 -0.550 3.596", "H -0.626 -1.203 4.692"]}, "run_times": ["search by a learned potential (OrbMol-v2) plus a model of solvation (43 atoms): 905 s on 32 vCPUs (AMD EPYC).", "convergence of saddles, with the descents to their ends, by B3LYP-D4 in C-PCM water, in PySCF, 4 runs (43 atoms): 2,526 to 5,797 s each on 32 vCPUs (AMD EPYC).", "relaxation of the lowest candidates by B3LYP-D4 in C-PCM water, in PySCF, 4 runs (43 atoms): 1,619 to 2,623 s each on 32 vCPUs (AMD EPYC, Intel Xeon).", "vibrations by B3LYP-D4 in C-PCM water, in PySCF, 20 runs (28 to 43 atoms): 949 to 2,219 s each on 32 vCPUs (AMD EPYC, Intel Xeon).", "def2-TZVPD single points in PySCF, in four functionals in SMD water, and in ωB97M-V also in C-PCM and a vacuum, 9 runs (43 atoms): 1,267 to 2,402 s each on 16 vCPUs (AMD EPYC, Intel Xeon).", "search by a learned potential (OrbMol-v2) plus a model of solvation, 3 runs (15 to 29 atoms): 92 to 381 s each on 16 vCPUs (AMD EPYC).", "relaxation of the lowest candidates by B3LYP-D4 in C-PCM water, in PySCF, 2 runs (28 to 29 atoms): 405 to 953 s each on 16 vCPUs (AMD EPYC).", "relaxation of the lowest candidates by B3LYP-D4 in C-PCM water, in PySCF, 3 runs (3 to 15 atoms): 17 to 128 s each on 4 vCPUs (AMD EPYC).", "vibrations by B3LYP-D4 in C-PCM water, in PySCF, 3 runs (3 to 15 atoms): 7 to 336 s each on 4 vCPUs (AMD EPYC).", "search by a learned potential (OrbMol-v2) plus a model of solvation, 2 runs (3 to 4 atoms): 10 to 60 s each on 4 vCPUs (AMD EPYC).", "def2-TZVPD single points in PySCF, in four functionals in SMD water, and in ωB97M-V also in C-PCM and a vacuum, 2 runs (28 to 29 atoms): 810 to 831 s each on 8 vCPUs (Intel Xeon).", "def2-TZVPD single points in PySCF, in four functionals in SMD water, and in ωB97M-V also in C-PCM and a vacuum, 3 runs (3 to 15 atoms): 18 to 166 s each on 4 vCPUs (AMD EPYC)."]}